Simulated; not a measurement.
{"series": "Loss of NHMe from Sb(NHMe)Z2 as a radical, in the gas", "what_changes": "the ligand Z, which stays", "about": "These values are gathered from the members' own records, and the series may have further members that aren't given here. A pair of members is compared in the methods that have both. The methods disagree on it if two put it in opposite orders, each by more than any stated margin, and it's otherwise too close to tell if one is within that margin. Signs are counted likewise. A percentage is null where the mean size is within the margin. Agreement between methods doesn't show that they're right.", "quantities": [{"quantity": "the reaction's enthalpy at 298 K, in kJ/mol", "methods_and_checks": ["Single points, in Gaussian bases, on PBE0-D3(BJ) structures, with shared vibrational and spin–orbit terms. CCSD(T) is in a triple-zeta basis, with MP2's correction to quadruple zeta. A member may never have been made. The check that follows covers only the members that are marked as within it. On 36 measured main-group bond enthalpies (nearly all to H, halogens or alkyls, and none of them to Ga or In), ωB97M-V is off by a mean of 10 kJ/mol (3.1%), and passes the marks that were set beforehand."], "members": [{"member": "SbH2(NHMe) (Z = H)", "ωB97M-V": 226.4, "PBE0-D3(BJ)": 220.2, "r²SCAN-D4": 207.7, "ωB97M(2)": 236.0, "CCSD(T)": 229.9}, {"member": "SbMe2(NHMe) (Z = Me)", "ωB97M-V": 244.7, "PBE0-D3(BJ)": 235.8, "r²SCAN-D4": 224.4, "ωB97M(2)": 254.1, "CCSD(T)": 248.3}, {"member": "SbCl2(NHMe) (Z = Cl)", "ωB97M-V": 256.3, "PBE0-D3(BJ)": 248.7, "r²SCAN-D4": 239.4, "ωB97M(2)": 267.3, "CCSD(T)": 261.3}, {"member": "Sb(NHMe)3 (Z = NHMe, methylamido)", "ωB97M-V": 256.0, "PBE0-D3(BJ)": 246.2, "r²SCAN-D4": 236.0, "ωB97M(2)": 264.9, "CCSD(T)": 260.7}], "agreement": {"margin": 4.0, "all methods": {"on_each_member's_sign": {"agree": 4, "disagree": 0}, "on_each_pair's_order": {"agree": 5, "disagree": 0, "too_close_to_tell": 1}}, "PBE0-D3(BJ) against ωB97M-V": {"on_each_member's_sign": {"agree": 4, "disagree": 0}, "on_each_pair's_order": {"agree": 5, "disagree": 0, "too_close_to_tell": 1}, "mean_difference": -8.13, "mean_absolute_difference_as_percent_of_the_mean_size": 3.3, "mean_absolute_difference_in_changes_between_members_as_percent_of_their_mean_size": 12.0}, "r²SCAN-D4 against ωB97M-V": {"on_each_member's_sign": {"agree": 4, "disagree": 0}, "on_each_pair's_order": {"agree": 5, "disagree": 0, "too_close_to_tell": 1}, "mean_difference": -19.0, "mean_absolute_difference_as_percent_of_the_mean_size": 7.7, "mean_absolute_difference_in_changes_between_members_as_percent_of_their_mean_size": 11.4}, "ωB97M(2) against ωB97M-V": {"on_each_member's_sign": {"agree": 4, "disagree": 0}, "on_each_pair's_order": {"agree": 5, "disagree": 0, "too_close_to_tell": 1}, "mean_difference": 9.72, "mean_absolute_difference_as_percent_of_the_mean_size": 4.0, "mean_absolute_difference_in_changes_between_members_as_percent_of_their_mean_size": 6.4}, "CCSD(T) against ωB97M-V": {"on_each_member's_sign": {"agree": 4, "disagree": 0}, "on_each_pair's_order": {"agree": 5, "disagree": 0, "too_close_to_tell": 1}, "mean_difference": 4.2, "mean_absolute_difference_as_percent_of_the_mean_size": 1.7, "mean_absolute_difference_in_changes_between_members_as_percent_of_their_mean_size": 5.5}}}, {"quantity": "the length of the bond that breaks, in Å", "methods_and_checks": ["Relaxed in PBE0-D3(BJ), in the DFT code. On 33 measured gas-phase bond lengths, PBE0-D3(BJ) is off by a mean of 0.009 Å (0.5%), and passes the marks that were set beforehand."], "members": [{"member": "SbH2(NHMe) (Z = H)", "PBE0-D3(BJ)": 2.027}, {"member": "SbMe2(NHMe) (Z = Me)", "PBE0-D3(BJ)": 2.035}, {"member": "SbCl2(NHMe) (Z = Cl)", "PBE0-D3(BJ)": 1.988}, {"member": "Sb(NHMe)3 (Z = NHMe, methylamido)", "PBE0-D3(BJ)": 2.032}]}]}